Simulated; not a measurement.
{"formula": "CuV3(PO4)4", "space_group": "Pm", "property": "band gap", "method": {"name": "HSE06, without phonons or spin–orbit coupling", "program": "dft", "known_error": "In our tests on 44 magnetic insulators of 3d metals, HSE06 missed the measured gap, mostly an edge of absorption, by 0.7 eV on average, and was usually too wide."}, "notes": ["The least direct gap is taken within one spin.", "HSE06 can hold up moments and open a false gap in a compound that is really a metal, as many with one d electron or a mixed valence are.", "Coordinates of k are in the reciprocal axes of the conventional cell.", "The remaining notes are on the crystal's structure and ground state.", "r²SCAN binds monovalent Cu in oxides too weakly against divalent Cu and the metal, by about 0.1 eV for each Cu atom in our test against measurement. So it makes Cu₂O unstable against CuO and Cu, though the real one is stable.", "r²SCAN+U can choose the wrong magnetic order, or give one to a crystal that really has none."], "caution": "The crystal's structure or ground state is in some doubt; see the notes after the results.", "values": {"band_gap_eV": 1.6, "gap_type": "indirect", "valence_top_at": "zone-boundary point k = (0, 0.5, 0.5)", "conduction_bottom_at": "zone-boundary point k = (0.5, 0.5, −0.5)", "least_direct_gap_eV": 1.8, "least_direct_gap_at": "zone-boundary point k = (0, 0.5, 0.5)", "sizes_of_the_largest_moments_within_atomic_spheres_μB": {"V": 1.53, "Cu": 0.77}}, "structure": {"cell": {"a": 4.828, "b": 5.805, "c": 9.818, "beta": 91.42}, "sites": [["Cu", "1a", 0.0121, 0, 0.0007], ["V", "1a", 0.385, 0, 0.5199], ["V", "1b", 0.4734, 0.5, 0.0695], ["V", "1b", 0.8832, 0.5, 0.5561], ["P", "1a", 0.4907, 0, 0.1948], ["P", "1a", 0.8239, 0, 0.6955], ["P", "1b", 0.0287, 0.5, 0.8879], ["P", "1b", 0.3067, 0.5, 0.3803], ["O", "1a", 0.1294, 0, 0.6656], ["O", "1a", 0.1801, 0, 0.1733], ["O", "1a", 0.5649, 0, 0.3454], ["O", "1a", 0.7737, 0, 0.8461], ["O", "1b", 0.062, 0.5, 0.7353], ["O", "1b", 0.2393, 0.5, 0.2278], ["O", "1b", 0.6159, 0.5, 0.4071], ["O", "1b", 0.7226, 0.5, 0.9199], ["O", "2c", 0.1939, 0.3016, 0.9597], ["O", "2c", 0.1621, 0.2949, 0.4543], ["O", "2c", 0.626, 0.2152, 0.125], ["O", "2c", 0.6704, 0.2049, 0.6199]], "relaxed_in": "r²SCAN+U (U = 1 eV on V)", "starting_structure": "a calculated one from the Materials Project"}, "ground_state": {"method": "r²SCAN+U", "program": "dft", "energy_above_hull_meV_per_atom": 38, "band_gap_eV": 0.3, "magnetic_order": "ferrimagnetic", "kind_of_order_is_decided_in_this_method": false}, "notes_on_the_results": {"notes": ["Both edges belong to the majority spin.", "The remaining notes are on the crystal's structure and ground state.", "The magnetic order is undecided, since the lowest states are too close to rank with confidence.", "The gap depends on the order: in r²SCAN+U and on the same k-points, another state, with a net moment of 6.0 μB per formula unit, has a gap that is 0.08 eV wider."]}, "run_times": {"this_property": ["HSE06 single point with band energies (24 atoms, 30 k-points, bands at 7 k-points, spin-polarised): 72 s on 16 vCPUs (AMD EPYC)."]}}